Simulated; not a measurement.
{"formula": "FeCl2", "space_group": "C2/m", "property": "band gap", "method": {"name": "HSE06, without phonons or spin–orbit coupling", "program": "dft", "known_error": "In our tests on 44 magnetic insulators of 3d metals, HSE06 missed the measured gap, mostly an edge of absorption, by 0.7 eV on average, and was usually too wide."}, "notes": ["Whether the gap is direct is judged in the zone of the magnetic cell, which is twice as large as the crystal's primitive cell and folds its bands.", "Excitations within a partly filled d shell can absorb light far below this gap.", "The remaining notes are on the crystal's structure and ground state.", "r²SCAN+U+rVV10 can choose the wrong magnetic order, or give one to a crystal that really has none.", "With a U, an order of the d orbitals can distort a crystal far more than it really does."], "caution": "Some of these results are doubtful; see the notes after them.", "structure": {"cell": {"a": 6.283, "b": 3.543, "c": 6.211, "beta": 110.33}, "sites": [["Fe", "2a", 0, 0, 0], ["Cl", "4i", 0.2529, 0, 0.7629]], "relaxed_in": "r²SCAN+U+rVV10 (U = 2.5 eV on Fe)", "starting_structure": "a calculated one from the Materials Project"}, "values": {"band_gap_eV": 3.03, "gap_type": "indirect, but nearly direct", "least_direct_gap_eV": 3.06, "sizes_of_the_largest_moments_within_atomic_spheres_μB": {"Fe": 3.62}}, "measured": ["Measured on FeCl2 (hexagonal, R-3m): ordered moment 4.4 μB (for Fe, neutron diffraction).", "Measured on FeCl2 (R-3m): ordered moment 4.2 μB (for Fe, 4.2 K)."], "ground_state": {"method": "r²SCAN+U+rVV10", "program": "dft", "energy_above_hull_meV_per_atom": 0, "band_gap_eV": 2.59, "magnetic_order": "antiferromagnetic"}, "notes_on_the_results": {"notes": ["Those differ slightly, which adds to the error of any difference between the runs, and can by itself fail a check.", "HSE06 was started in more than one way, since it can stay in whichever state of an open shell it begins with.", "The run that is given began from a filling of the orbitals that a search in PBEsol+U had found, with a U on the d or f orbitals in its semilocal first stage alone.", "It ends 7.5 meV per atom below the state that HSE06 reaches from r²SCAN+U+rVV10's moments alone, on the same structure.", "The remaining notes are on the crystal's structure and ground state.", "The crystal's relaxation began in space group R-3m with 3 atoms in the primitive cell, and didn't keep that symmetry.", "Learned potentials relaxed some other structures of this formula and put them higher, and DFT didn't calculate them, so one may still be lower."]}, "run_times": {"this_property": ["HSE06 single point with band energies (6 atoms, 60 k-points, bands at 5 k-points, spin-polarised): 23 s on 16 vCPUs (AMD EPYC).", "PBEsol+U single point (6 atoms, 16 k-points, spin-polarised): 8 s on 4 vCPUs (Intel Xeon).", "PBEsol+U single point (6 atoms, 16 k-points, spin-polarised): 4 s on 16 vCPUs (Intel Xeon).", "PBEsol+U search for the lowest filling of the orbitals (6 atoms, 16 k-points, spin-polarised, light settings): 20 s on 4 vCPUs (Intel Xeon).", "HSE06 single point with band energies (6 atoms, 60 k-points, bands at 5 k-points, spin-polarised): 2.0 min on 16 vCPUs (Intel Xeon).", "Together these used 42 vCPU-minutes."]}}